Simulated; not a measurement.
{"material": "amorphous Sc₀.₆Ti₀.₄O₁.₂₄N₀.₃₁ on GaN", "family": "amorphous insulators on GaN and silicon carbide", "design": {"channel": "GaN", "host": "Sc", "guest": "Ti", "share": 0.4, "nitrogen": 0.2}, "what": "one periodic stack of amorphous Sc₀.₆Ti₀.₄O₁.₂₄N₀.₃₁ and GaN(0001), with two interfaces", "formula": "Ga120Sc27Ti18H18N135O63", "method": "Quenched from the melt with the learned potential PET-MAD, and partly relaxed in r²SCAN with the channel's inner planes held. The barriers use this stack's line-up, HSE06 edges for the channel, and dielectric-dependent PBE0 edges for the vibrating glass. The channel is two mirrored halves, whose backs are capped with hydrogen and face each other across a gap.", "check_against_measurements": {"summary": "Barriers for holes were compared with 18 photoemission values from three groups, mostly of simple oxides on GaN. A change of insulator within one group's values was 0.63 eV off, against 1.03 eV for predicting no change, but among the metal oxides alone it was hardly better than predicting no change. Barriers for electrons failed the same check (1.6 eV off, no better than no change), and oxynitrides, the interface's own dipole and the other properties are unchecked.", "properties": {"barrier for holes": {"bar": "missed, with an error in a change of 0.63 eV, where 0.5 was allowed and predicting no change gives 1.03", "least_change_taken_as_resolved": "0.65 eV"}}, "failed": {"barrier for electrons": "an error in a change of 1.63 eV, against a bar of 0.50 and 1.60 for predicting no change"}}, "known_limit": "Against 12 measured cases on GaN and SiC, ten of this method's conduction edges were within about 0.8 eV, as often high as low. MgO's was about 3 eV too low, and that of an oxide of Al and Ti 1.5 eV too high. So a change in the barrier for electrons between insulators was no better than predicting none.", "caveats": ["By our own rule, a cell is partly crystallised if its cations' strongest Bragg peak is over half a perfect crystal's. Glassy ones have 0.15 to 0.4 of it, and some lie between.", "The hybrid's gaps of these glasses can miss those of real films by about 2 eV either way. Silica's is 9.9 eV against a measured 8.9 (Afanas'ev and Stesmans, 2000), and MgO's barriers on GaN are 2.3 eV for holes and 0.1 for electrons, against a measured 1.2 and 2.8 (Supardan and colleagues, 2019)."], "quench_ps": 13.8, "partly_crystallised": false, "strongest_bragg_peak_of_the_cations": 0.373, "barriers_ev": {"electrons": 0.88, "holes": -0.015}, "r2scan_gap_at_one_k_point_ev": 1.382, "largest_force_left_ev_angstrom": 0.149, "structure_from_learned_potential": {"lattice_angstrom": [[9.567, 5.524, 0.0], [-9.567, 5.524, 0.0], [0.0, 0.0, 45.652]], "sites_fractional": [["Ga", 0.9975, 0.4977, 0.6077], ["Ga", 0.1668, 0.834, 0.6172], ["Ga", 0.999, 0.998, 0.6129], ["Ga", 0.1681, 0.3341, 0.6144], ["Ga", 0.3346, 0.6659, 0.6153], ["Ga", 0.3338, 0.1649, 0.6134], ["Ga", 0.4992, 0.5011, 0.6153], ["Ga", 0.666, 0.8335, 0.6138], ["Ga", 0.4991, 0.0003, 0.6151], ["Ga", 0.6644, 0.3301, 0.6134], ["Ga", 0.835, 0.6716, 0.6174], ["Ga", 0.8303, 0.1613, 0.6141], ["N", 0.1668, 0.6657, 0.6015], ["N", 0.3318, 0.9971, 0.6004], ["N", 0.1664, 0.1662, 0.6002], ["N", 0.3342, 0.5019, 0.6001], ["N", 0.4978, 0.8326, 0.6007], ["N", 0.4993, 0.3346, 0.6003], ["N", 0.6675, 0.6662, 0.6015], ["N", 0.833, 0.9977, 0.5994], ["N", 0.6657, 0.1647, 0.5998], ["N", 0.8318, 0.5018, 0.6013], ["N", 0.0017, 0.8322, 0.6006], ["N", 0.998, 0.3306, 0.6005], ["Ga", 0.1688, 0.6688, 0.5575], ["Ga", 0.3332, 0.9994, 0.5579], ["Ga", 0.1668, 0.1664, 0.5575], ["Ga", 0.3341, 0.5006, 0.5577], ["Ga", 0.4999, 0.8336, 0.5579], ["Ga", 0.4994, 0.3337, 0.5576], ["Ga", 0.6669, 0.6665, 0.5583], ["Ga", 0.8332, 0.9994, 0.5572], ["Ga", 0.6661, 0.1658, 0.5575], ["Ga", 0.8315, 0.5008, 0.5573], ["Ga", 0.0004, 0.8329, 0.5581], ["Ga", 0.9998, 0.3313, 0.557], ["N", 0.0, 0.5, 0.5437], ["N", 0.1667, 0.8333, 0.5437], ["N", 0.0, 0.0, 0.5437], ["N", 0.1667, 0.3333, 0.5437], ["N", 0.3333, 0.6667, 0.5437], ["N", 0.3333, 0.1667, 0.5437], ["N", 0.5, 0.5, 0.5437], ["N", 0.6667, 0.8333, 0.5437], ["N", 0.5, 0.0, 0.5437], ["N", 0.6667, 0.3333, 0.5437], ["N", 0.8333, 0.6667, 0.5437], ["N", 0.8333, 0.1667, 0.5437], ["Ga", 0.0, 0.5, 0.5008], ["Ga", 0.1667, 0.8333, 0.5008], ["Ga", 0.0, 0.0, 0.5008], ["Ga", 0.1667, 0.3333, 0.5008], ["Ga", 0.3333, 0.6667, 0.5008], ["Ga", 0.3333, 0.1667, 0.5008], ["Ga", 0.5, 0.5, 0.5008], ["Ga", 0.6667, 0.8333, 0.5008], ["Ga", 0.5, 0.0, 0.5008], ["Ga", 0.6667, 0.3333, 0.5008], ["Ga", 0.8333, 0.6667, 0.5008], ["Ga", 0.8333, 0.1667, 0.5008], ["N", 0.1667, 0.6667, 0.4868], ["N", 0.3333, 1.0, 0.4868], ["N", 0.1667, 0.1667, 0.4868], ["N", 0.3333, 0.5, 0.4868], ["N", 0.5, 0.8333, 0.4868], ["N", 0.5, 0.3333, 0.4868], ["N", 0.6667, 0.6667, 0.4868], ["N", 0.8333, 1.0, 0.4868], ["N", 0.6667, 0.1667, 0.4868], ["N", 0.8333, 0.5, 0.4868], ["N", 0.0, 0.8333, 0.4868], ["N", 1.0, 0.3333, 0.4868], ["Ga", 0.1667, 0.6667, 0.4439], ["Ga", 0.3333, 1.0, 0.4439], ["Ga", 0.1667, 0.1667, 0.4439], ["Ga", 0.3333, 0.5, 0.4439], ["Ga", 0.5, 0.8333, 0.4439], ["Ga", 0.5, 0.3333, 0.4439], ["Ga", 0.6667, 0.6667, 0.4439], ["Ga", 0.8333, 1.0, 0.4439], ["Ga", 0.6667, 0.1667, 0.4439], ["Ga", 0.8333, 0.5, 0.4439], ["Ga", 0.0, 0.8333, 0.4439], ["Ga", 1.0, 0.3333, 0.4439], ["N", 0.0, 0.5, 0.4299], ["N", 0.1667, 0.8333, 0.4299], ["N", 0.0, 0.0, 0.4299], ["N", 0.1667, 0.3333, 0.4299], ["N", 0.3333, 0.6667, 0.4299], ["N", 0.3333, 0.1667, 0.4299], ["N", 0.5, 0.5, 0.4299], ["N", 0.6667, 0.8333, 0.4299], ["N", 0.5, 0.0, 0.4299], ["N", 0.6667, 0.3333, 0.4299], ["N", 0.8333, 0.6667, 0.4299], ["N", 0.8333, 0.1667, 0.4299], ["Ga", 0.0, 0.5, 0.387], ["Ga", 0.1667, 0.8333, 0.387], ["Ga", 0.0, 0.0, 0.387], ["Ga", 0.1667, 0.3333, 0.387], ["Ga", 0.3333, 0.6667, 0.387], ["Ga", 0.3333, 0.1667, 0.387], ["Ga", 0.5, 0.5, 0.387], ["Ga", 0.6667, 0.8333, 0.387], ["Ga", 0.5, 0.0, 0.387], ["Ga", 0.6667, 0.3333, 0.387], ["Ga", 0.8333, 0.6667, 0.387], ["Ga", 0.8333, 0.1667, 0.387], ["N", 0.1667, 0.6667, 0.373], ["N", 0.3333, 1.0, 0.373], ["N", 0.1667, 0.1667, 0.373], ["N", 0.3333, 0.5, 0.373], ["N", 0.5, 0.8333, 0.373], ["N", 0.5, 0.3333, 0.373], ["N", 0.6667, 0.6667, 0.373], ["N", 0.8333, 1.0, 0.373], ["N", 0.6667, 0.1667, 0.373], ["N", 0.8333, 0.5, 0.373], ["N", 0.0, 0.8333, 0.373], ["N", 1.0, 0.3333, 0.373], ["H", 0.3333, 1.0, 0.3507], ["H", 0.1667, 0.1667, 0.3507], ["H", 0.3333, 0.5, 0.3507], ["H", 0.5, 0.8333, 0.3507], ["H", 0.6667, 0.6667, 0.3507], ["H", 0.6667, 0.1667, 0.3507], ["H", 0.8333, 0.5, 0.3507], ["H", 0.0, 0.8333, 0.3507], ["H", 1.0, 0.3333, 0.3507], ["Ga", 0.9978, 0.5014, 0.999], ["Ga", 0.1632, 0.8334, 0.9999], ["Ga", 0.9973, 0.9965, 0.0003], ["Ga", 0.1629, 0.3315, 0.9996], ["Ga", 0.3305, 0.6663, 0.9991], ["Ga", 0.3301, 0.1649, 0.001], ["Ga", 0.4998, 0.4996, 0.0083], ["Ga", 0.6648, 0.8351, 0.9998], ["Ga", 0.4984, 0.9995, 0.0013], ["Ga", 0.6673, 0.3326, 0.0002], ["Ga", 0.8337, 0.6666, 0.9969], ["Ga", 0.8333, 0.1675, 0.0012], ["N", 0.1659, 0.6667, 0.0144], ["N", 0.3314, 0.0001, 0.0145], ["N", 0.164, 0.1659, 0.0136], ["N", 0.3306, 0.4979, 0.014], ["N", 0.4977, 0.832, 0.0142], ["N", 0.4977, 0.3312, 0.015], ["N", 0.6668, 0.6684, 0.0133], ["N", 0.8321, 0.9987, 0.0143], ["N", 0.666, 0.1657, 0.0147], ["N", 0.8306, 0.5011, 0.0141], ["N", 0.9949, 0.8313, 0.0146], ["N", 0.0009, 0.3352, 0.0144], ["Ga", 0.1662, 0.6666, 0.0566], ["Ga", 0.3326, 0.9991, 0.0571], ["Ga", 0.166, 0.1664, 0.0568], ["Ga", 0.3309, 0.4999, 0.0576], ["Ga", 0.4996, 0.8331, 0.0568], ["Ga", 0.5001, 0.3312, 0.0581], ["Ga", 0.6699, 0.6694, 0.0573], ["Ga", 0.8337, 0.0001, 0.0569], ["Ga", 0.6669, 0.1665, 0.0572], ["Ga", 0.8337, 0.5009, 0.0564], ["Ga", 0.9994, 0.8328, 0.0567], ["Ga", 0.0001, 0.3342, 0.0568], ["N", 0.0, 0.5, 0.0709], ["N", 0.1667, 0.8333, 0.0709], ["N", 0.0, 0.0, 0.0709], ["N", 0.1667, 0.3333, 0.0709], ["N", 0.3333, 0.6667, 0.0709], ["N", 0.3333, 0.1667, 0.0709], ["N", 0.5, 0.5, 0.0709], ["N", 0.6667, 0.8333, 0.0709], ["N", 0.5, 0.0, 0.0709], ["N", 0.6667, 0.3333, 0.0709], ["N", 0.8333, 0.6667, 0.0709], ["N", 0.8333, 0.1667, 0.0709], ["Ga", 0.0, 0.5, 0.1138], ["Ga", 0.1667, 0.8333, 0.1138], ["Ga", 0.0, 0.0, 0.1138], ["Ga", 0.1667, 0.3333, 0.1138], ["Ga", 0.3333, 0.6667, 0.1138], ["Ga", 0.3333, 0.1667, 0.1138], ["Ga", 0.5, 0.5, 0.1138], ["Ga", 0.6667, 0.8333, 0.1138], ["Ga", 0.5, 0.0, 0.1138], ["Ga", 0.6667, 0.3333, 0.1138], ["Ga", 0.8333, 0.6667, 0.1138], ["Ga", 0.8333, 0.1667, 0.1138], ["N", 0.1667, 0.6667, 0.1278], ["N", 0.3333, 1.0, 0.1278], ["N", 0.1667, 0.1667, 0.1278], ["N", 0.3333, 0.5, 0.1278], ["N", 0.5, 0.8333, 0.1278], ["N", 0.5, 0.3333, 0.1278], ["N", 0.6667, 0.6667, 0.1278], ["N", 0.8333, 1.0, 0.1278], ["N", 0.6667, 0.1667, 0.1278], ["N", 0.8333, 0.5, 0.1278], ["N", 0.0, 0.8333, 0.1278], ["N", 1.0, 0.3333, 0.1278], ["Ga", 0.1667, 0.6667, 0.1707], ["Ga", 0.3333, 1.0, 0.1707], ["Ga", 0.1667, 0.1667, 0.1707], ["Ga", 0.3333, 0.5, 0.1707], ["Ga", 0.5, 0.8333, 0.1707], ["Ga", 0.5, 0.3333, 0.1707], ["Ga", 0.6667, 0.6667, 0.1707], ["Ga", 0.8333, 1.0, 0.1707], ["Ga", 0.6667, 0.1667, 0.1707], ["Ga", 0.8333, 0.5, 0.1707], ["Ga", 0.0, 0.8333, 0.1707], ["Ga", 1.0, 0.3333, 0.1707], ["N", 0.0, 0.5, 0.1847], ["N", 0.1667, 0.8333, 0.1847], ["N", 0.0, 0.0, 0.1847], ["N", 0.1667, 0.3333, 0.1847], ["N", 0.3333, 0.6667, 0.1847], ["N", 0.3333, 0.1667, 0.1847], ["N", 0.5, 0.5, 0.1847], ["N", 0.6667, 0.8333, 0.1847], ["N", 0.5, 0.0, 0.1847], ["N", 0.6667, 0.3333, 0.1847], ["N", 0.8333, 0.6667, 0.1847], ["N", 0.8333, 0.1667, 0.1847], ["Ga", 0.0, 0.5, 0.2276], ["Ga", 0.1667, 0.8333, 0.2276], ["Ga", 0.0, 0.0, 0.2276], ["Ga", 0.1667, 0.3333, 0.2276], ["Ga", 0.3333, 0.6667, 0.2276], ["Ga", 0.3333, 0.1667, 0.2276], ["Ga", 0.5, 0.5, 0.2276], ["Ga", 0.6667, 0.8333, 0.2276], ["Ga", 0.5, 0.0, 0.2276], ["Ga", 0.6667, 0.3333, 0.2276], ["Ga", 0.8333, 0.6667, 0.2276], ["Ga", 0.8333, 0.1667, 0.2276], ["N", 0.1667, 0.6667, 0.2416], ["N", 0.3333, 1.0, 0.2416], ["N", 0.1667, 0.1667, 0.2416], ["N", 0.3333, 0.5, 0.2416], ["N", 0.5, 0.8333, 0.2416], ["N", 0.5, 0.3333, 0.2416], ["N", 0.6667, 0.6667, 0.2416], ["N", 0.8333, 1.0, 0.2416], ["N", 0.6667, 0.1667, 0.2416], ["N", 0.8333, 0.5, 0.2416], ["N", 0.0, 0.8333, 0.2416], ["N", 1.0, 0.3333, 0.2416], ["H", 0.3333, 1.0, 0.2639], ["H", 0.1667, 0.1667, 0.2639], ["H", 0.3333, 0.5, 0.2639], ["H", 0.5, 0.8333, 0.2639], ["H", 0.6667, 0.6667, 0.2639], ["H", 0.6667, 0.1667, 0.2639], ["H", 0.8333, 0.5, 0.2639], ["H", 0.0, 0.8333, 0.2639], ["H", 1.0, 0.3333, 0.2639], ["N", 0.8417, 0.8758, 0.7074], ["O", 0.0143, 0.1008, 0.7961], ["O", 0.6669, 0.0214, 0.9085], ["O", 0.4962, 0.181, 0.9034], ["O", 0.8545, 0.1689, 0.9612], ["O", 0.2432, 0.0386, 0.8079], ["Sc", 0.1706, 0.1692, 0.6762], ["O", 0.0215, 0.685, 0.909], ["O", 0.1707, 0.3286, 0.958], ["O", 0.6641, 0.8548, 0.9593], ["Sc", 0.3567, 0.6825, 0.8748], ["O", 0.487, 0.6573, 0.909], ["Sc", 0.8047, 0.483, 0.9365], ["O", 0.6517, 0.3138, 0.6532], ["O", 0.9762, 0.3238, 0.863], ["Sc", 0.1793, 0.6723, 0.6891], ["Sc", 0.6973, 0.1888, 0.6786], ["O", 0.6642, 0.8499, 0.6544], ["Sc", 0.4942, 0.8361, 0.9374], ["Sc", 0.6569, 0.3452, 0.8735], ["Sc", 0.9969, 0.5093, 0.8756], ["O", 0.814, 0.1369, 0.6536], ["O", 0.3545, 0.0019, 0.8615], ["O", 0.939, 0.7744, 0.8021], ["Ti", 0.248, 0.4819, 0.8123], ["N", 0.1997, 0.5001, 0.7083], ["O", 0.6462, 0.4425, 0.7118], ["N", 0.1704, 0.8288, 0.6585], ["O", 0.9356, 0.3796, 0.7498], ["Sc", 0.999, 0.0549, 0.7372], ["O", 0.7198, 0.8537, 0.8053], ["Ti", 0.4965, 0.1663, 0.944], ["N", 0.0075, 0.6781, 0.7058], ["O", 0.5198, 0.8594, 0.8599], ["O", 0.1773, 0.0045, 0.6982], ["O", 0.5248, 0.7113, 0.7035], ["Ti", 0.8143, 0.1668, 0.8778], ["O", 0.0889, 0.9532, 0.7547], ["Sc", 0.3209, 0.499, 0.9324], ["Sc", 0.8591, 0.4925, 0.7256], ["N", 0.1358, 0.827, 0.9596], ["O", 0.1454, 0.1535, 0.8551], ["N", 0.829, 0.6712, 0.9552], ["Sc", 0.6969, 0.6593, 0.7178], ["O", 0.3453, 0.6666, 0.6571], ["Ti", 0.3166, 0.4786, 0.6771], ["O", 0.8222, 0.0264, 0.8576], ["N", 0.9897, 0.4958, 0.958], ["O", 0.516, 0.8949, 0.7507], ["Sc", 0.1496, 0.3243, 0.8766], ["Sc", 0.6825, 0.6722, 0.9045], ["O", 0.2933, 0.5004, 0.853], ["Sc", 0.513, 0.3409, 0.6761], ["Ti", 0.6793, 0.9671, 0.8235], ["Ti", 0.011, 0.3383, 0.7146], ["O", 0.7613, 0.1296, 0.8053], ["O", 0.4906, 0.0046, 0.9601], ["Sc", 0.9834, 0.3335, 0.9366], ["O", 0.018, 0.83, 0.8551], ["Sc", 0.5069, 0.3962, 0.8002], ["O", 0.3534, 0.8309, 0.9059], ["N", 0.6424, 0.3171, 0.9595], ["Sc", 0.1725, 0.8381, 0.8789], ["Ti", 0.5076, 0.8279, 0.6791], ["O", 0.7572, 0.7327, 0.8642], ["Sc", 0.4765, 0.1097, 0.8161], ["Ti", 0.6721, 0.9071, 0.7358], ["Ti", 0.1675, 0.1545, 0.814], ["Ti", 0.1181, 0.8795, 0.785], ["Sc", 0.3297, 0.1669, 0.877], ["N", 0.8763, 0.3563, 0.6954], ["O", 0.4847, 0.2812, 0.8461], ["O", 0.8424, 0.3539, 0.9054], ["Ti", 0.9909, 0.8148, 0.9378], ["O", 0.356, 0.8509, 0.6996], ["O", 0.8568, 0.8653, 0.9119], ["N", 0.6846, 0.5817, 0.8114], ["N", 0.6563, 0.1541, 0.8594], ["Ti", 0.8376, 0.9866, 0.677], ["O", 0.6534, 0.7428, 0.7527], ["Sc", 0.8249, 0.0063, 0.936], ["O", 0.9993, 0.9982, 0.9586], ["O", 0.6676, 0.993, 0.6991], ["Ti", 0.3305, 0.9941, 0.6815], ["O", 0.4552, 0.4234, 0.7579], ["O", 0.493, 0.9965, 0.6557], ["O", 0.8253, 0.0541, 0.7515], ["O", 0.1525, 0.0054, 0.9035], ["O", 0.4907, 0.4948, 0.6561], ["O", 0.1074, 0.2728, 0.749], ["O", 0.3363, 0.1605, 0.6545], ["O", 0.2896, 0.3069, 0.9048], ["Ti", 0.3874, 0.7969, 0.7788], ["O", 0.481, 0.1604, 0.7023], ["Sc", 0.9475, 0.948, 0.8731], ["O", 0.1648, 0.4894, 0.9078], ["Sc", 0.1692, 0.1522, 0.935], ["N", 0.3337, 0.606, 0.7817], ["O", 0.3365, 0.1704, 0.9595], ["O", 0.3368, 0.3409, 0.7018], ["O", 0.9822, 0.1678, 0.9081], ["N", 0.5273, 0.2402, 0.7823], ["Sc", 0.9321, 0.2383, 0.7801], ["Sc", 0.1599, 0.6728, 0.94], ["Sc", 0.4959, 0.2826, 0.7401], ["O", 0.4846, 0.9248, 0.8086], ["O", 0.9933, 0.1546, 0.6991], ["O", 0.0692, 0.387, 0.8078], ["O", 0.1758, 0.6722, 0.8612], ["N", 0.1848, 0.3461, 0.6549], ["N", 0.3355, 0.66, 0.958], ["Sc", 0.294, 0.4486, 0.745], ["O", 0.838, 0.5109, 0.8539], ["O", 0.9919, 0.0009, 0.6541], ["Ti", 0.7607, 0.7128, 0.7826], ["O", 0.8566, 0.6955, 0.657], ["Ti", 0.514, 0.9993, 0.88], ["Ti", 0.8378, 0.6678, 0.8384], ["Ti", 0.0087, 0.8086, 0.6812], ["O", 0.2953, 0.3398, 0.8065], ["O", 0.6726, 0.4892, 0.9037], ["O", 0.2246, 0.8027, 0.7765], ["O", 0.8012, 0.6271, 0.7514]]}, "structure_after_r2scan": {"lattice_angstrom": [[9.567, 5.524, 0.0], [-9.567, 5.524, 0.0], [0.0, 0.0, 45.652]], "sites_fractional": [["Ga", 0.9994, 0.499, 0.6082], ["Ga", 0.1688, 0.8354, 0.617], ["Ga", 0.0006, 0.9998, 0.6135], ["Ga", 0.1703, 0.3353, 0.6145], ["Ga", 0.3372, 0.6673, 0.6152], ["Ga", 0.3356, 0.1663, 0.6137], ["Ga", 0.5015, 0.5022, 0.6152], ["Ga", 0.6682, 0.8354, 0.6142], ["Ga", 0.5012, 0.0018, 0.6151], ["Ga", 0.6662, 0.3313, 0.6135], ["Ga", 0.8376, 0.6737, 0.6174], ["Ga", 0.8319, 0.1625, 0.6143], ["N", 0.1688, 0.6666, 0.6014], ["N", 0.3342, 0.9991, 0.6004], ["N", 0.1682, 0.1672, 0.6002], ["N", 0.3364, 0.5032, 0.6], ["N", 0.5002, 0.8342, 0.6007], ["N", 0.501, 0.3355, 0.6002], ["N", 0.6696, 0.6681, 0.6014], ["N", 0.8348, 0.999, 0.5995], ["N", 0.6677, 0.1661, 0.5998], ["N", 0.8337, 0.5033, 0.6013], ["N", 0.0038, 0.8345, 0.6006], ["N", 0.9999, 0.3318, 0.6005], ["Ga", 0.169, 0.6689, 0.5577], ["Ga", 0.3335, 0.9998, 0.5581], ["Ga", 0.167, 0.1664, 0.5578], ["Ga", 0.3343, 0.5008, 0.5578], ["Ga", 0.5003, 0.8339, 0.5581], ["Ga", 0.4995, 0.3338, 0.5578], ["Ga", 0.6672, 0.6669, 0.5585], ["Ga", 0.8334, 0.9995, 0.5575], ["Ga", 0.6662, 0.1659, 0.5577], ["Ga", 0.8317, 0.501, 0.5576], ["Ga", 0.0006, 0.8334, 0.5583], ["Ga", 0.9999, 0.3314, 0.5572], ["N", 0.0, 0.5, 0.5437], ["N", 0.1667, 0.8333, 0.5437], ["N", 0.0, 0.0, 0.5437], ["N", 0.1667, 0.3333, 0.5437], ["N", 0.3333, 0.6667, 0.5437], ["N", 0.3333, 0.1667, 0.5437], ["N", 0.5, 0.5, 0.5437], ["N", 0.6667, 0.8333, 0.5437], ["N", 0.5, 0.0, 0.5437], ["N", 0.6667, 0.3333, 0.5437], ["N", 0.8333, 0.6667, 0.5437], ["N", 0.8333, 0.1667, 0.5437], ["Ga", 0.0, 0.5, 0.5008], ["Ga", 0.1667, 0.8333, 0.5008], ["Ga", 0.0, 0.0, 0.5008], ["Ga", 0.1667, 0.3333, 0.5008], ["Ga", 0.3333, 0.6667, 0.5008], ["Ga", 0.3333, 0.1667, 0.5008], ["Ga", 0.5, 0.5, 0.5008], ["Ga", 0.6667, 0.8333, 0.5008], ["Ga", 0.5, 0.0, 0.5008], ["Ga", 0.6667, 0.3333, 0.5008], ["Ga", 0.8333, 0.6667, 0.5008], ["Ga", 0.8333, 0.1667, 0.5008], ["N", 0.1667, 0.6667, 0.4868], ["N", 0.3333, 1.0, 0.4868], ["N", 0.1667, 0.1667, 0.4868], ["N", 0.3333, 0.5, 0.4868], ["N", 0.5, 0.8333, 0.4868], ["N", 0.5, 0.3333, 0.4868], ["N", 0.6667, 0.6667, 0.4868], ["N", 0.8333, 1.0, 0.4868], ["N", 0.6667, 0.1667, 0.4868], ["N", 0.8333, 0.5, 0.4868], ["N", 0.0, 0.8333, 0.4868], ["N", 1.0, 0.3333, 0.4868], ["Ga", 0.1667, 0.6667, 0.4439], ["Ga", 0.3333, 1.0, 0.4439], ["Ga", 0.1667, 0.1667, 0.4439], ["Ga", 0.3333, 0.5, 0.4439], ["Ga", 0.5, 0.8333, 0.4439], ["Ga", 0.5, 0.3333, 0.4439], ["Ga", 0.6667, 0.6667, 0.4439], ["Ga", 0.8333, 1.0, 0.4439], ["Ga", 0.6667, 0.1667, 0.4439], ["Ga", 0.8333, 0.5, 0.4439], ["Ga", 0.0, 0.8333, 0.4439], ["Ga", 1.0, 0.3333, 0.4439], ["N", 0.0, 0.5, 0.4299], ["N", 0.1667, 0.8333, 0.4299], ["N", 0.0, 0.0, 0.4299], ["N", 0.1667, 0.3333, 0.4299], ["N", 0.3333, 0.6667, 0.4299], ["N", 0.3333, 0.1667, 0.4299], ["N", 0.5, 0.5, 0.4299], ["N", 0.6667, 0.8333, 0.4299], ["N", 0.5, 0.0, 0.4299], ["N", 0.6667, 0.3333, 0.4299], ["N", 0.8333, 0.6667, 0.4299], ["N", 0.8333, 0.1667, 0.4299], ["Ga", 0.0, 0.5, 0.387], ["Ga", 0.1667, 0.8333, 0.387], ["Ga", 0.0, 0.0, 0.387], ["Ga", 0.1667, 0.3333, 0.387], ["Ga", 0.3333, 0.6667, 0.387], ["Ga", 0.3333, 0.1667, 0.387], ["Ga", 0.5, 0.5, 0.387], ["Ga", 0.6667, 0.8333, 0.387], ["Ga", 0.5, 0.0, 0.387], ["Ga", 0.6667, 0.3333, 0.387], ["Ga", 0.8333, 0.6667, 0.387], ["Ga", 0.8333, 0.1667, 0.387], ["N", 0.1667, 0.6667, 0.373], ["N", 0.3333, 1.0, 0.373], ["N", 0.1667, 0.1667, 0.373], ["N", 0.3333, 0.5, 0.373], ["N", 0.5, 0.8333, 0.373], ["N", 0.5, 0.3333, 0.373], ["N", 0.6667, 0.6667, 0.373], ["N", 0.8333, 1.0, 0.373], ["N", 0.6667, 0.1667, 0.373], ["N", 0.8333, 0.5, 0.373], ["N", 0.0, 0.8333, 0.373], ["N", 1.0, 0.3333, 0.373], ["H", 0.3333, 1.0, 0.3507], ["H", 0.1667, 0.1667, 0.3507], ["H", 0.3333, 0.5, 0.3507], ["H", 0.5, 0.8333, 0.3507], ["H", 0.6667, 0.6667, 0.3507], ["H", 0.6667, 0.1667, 0.3507], ["H", 0.8333, 0.5, 0.3507], ["H", 0.0, 0.8333, 0.3507], ["H", 1.0, 0.3333, 0.3507], ["Ga", 0.9981, 0.501, 0.9986], ["Ga", 0.1635, 0.8334, 0.9992], ["Ga", 0.9976, 0.9964, 0.9999], ["Ga", 0.1634, 0.3315, 0.9992], ["Ga", 0.331, 0.6665, 0.9986], ["Ga", 0.3302, 0.1649, 0.0006], ["Ga", 0.5001, 0.4995, 0.008], ["Ga", 0.6652, 0.8353, 0.9996], ["Ga", 0.4988, 0.0, 0.0008], ["Ga", 0.6671, 0.3322, 0.9998], ["Ga", 0.8335, 0.6658, 0.997], ["Ga", 0.8342, 0.1675, 0.0008], ["N", 0.1661, 0.6669, 0.0141], ["N", 0.3321, 0.0005, 0.0143], ["N", 0.1644, 0.1657, 0.0135], ["N", 0.3309, 0.4979, 0.0139], ["N", 0.4984, 0.8328, 0.014], ["N", 0.4978, 0.331, 0.0148], ["N", 0.6671, 0.6686, 0.0133], ["N", 0.8328, 0.9988, 0.0141], ["N", 0.6668, 0.1656, 0.0144], ["N", 0.8307, 0.5003, 0.0139], ["N", 0.9957, 0.8315, 0.0144], ["N", 0.0014, 0.3349, 0.0142], ["Ga", 0.1661, 0.6667, 0.0563], ["Ga", 0.3326, 0.9991, 0.0568], ["Ga", 0.1659, 0.1664, 0.0566], ["Ga", 0.3307, 0.4999, 0.0574], ["Ga", 0.4996, 0.8333, 0.0566], ["Ga", 0.5, 0.3311, 0.0578], ["Ga", 0.6699, 0.6695, 0.0571], ["Ga", 0.8337, 0.0002, 0.0567], ["Ga", 0.6669, 0.1664, 0.0569], ["Ga", 0.8337, 0.5007, 0.0562], ["Ga", 0.9995, 0.8329, 0.0565], ["Ga", 0.0001, 0.3342, 0.0566], ["N", 0.0, 0.5, 0.0709], ["N", 0.1667, 0.8333, 0.0709], ["N", 0.0, 0.0, 0.0709], ["N", 0.1667, 0.3333, 0.0709], ["N", 0.3333, 0.6667, 0.0709], ["N", 0.3333, 0.1667, 0.0709], ["N", 0.5, 0.5, 0.0709], ["N", 0.6667, 0.8333, 0.0709], ["N", 0.5, 0.0, 0.0709], ["N", 0.6667, 0.3333, 0.0709], ["N", 0.8333, 0.6667, 0.0709], ["N", 0.8333, 0.1667, 0.0709], ["Ga", 0.0, 0.5, 0.1138], ["Ga", 0.1667, 0.8333, 0.1138], ["Ga", 0.0, 0.0, 0.1138], ["Ga", 0.1667, 0.3333, 0.1138], ["Ga", 0.3333, 0.6667, 0.1138], ["Ga", 0.3333, 0.1667, 0.1138], ["Ga", 0.5, 0.5, 0.1138], ["Ga", 0.6667, 0.8333, 0.1138], ["Ga", 0.5, 0.0, 0.1138], ["Ga", 0.6667, 0.3333, 0.1138], ["Ga", 0.8333, 0.6667, 0.1138], ["Ga", 0.8333, 0.1667, 0.1138], ["N", 0.1667, 0.6667, 0.1278], ["N", 0.3333, 1.0, 0.1278], ["N", 0.1667, 0.1667, 0.1278], ["N", 0.3333, 0.5, 0.1278], ["N", 0.5, 0.8333, 0.1278], ["N", 0.5, 0.3333, 0.1278], ["N", 0.6667, 0.6667, 0.1278], ["N", 0.8333, 1.0, 0.1278], ["N", 0.6667, 0.1667, 0.1278], ["N", 0.8333, 0.5, 0.1278], ["N", 0.0, 0.8333, 0.1278], ["N", 1.0, 0.3333, 0.1278], ["Ga", 0.1667, 0.6667, 0.1707], ["Ga", 0.3333, 1.0, 0.1707], ["Ga", 0.1667, 0.1667, 0.1707], ["Ga", 0.3333, 0.5, 0.1707], ["Ga", 0.5, 0.8333, 0.1707], ["Ga", 0.5, 0.3333, 0.1707], ["Ga", 0.6667, 0.6667, 0.1707], ["Ga", 0.8333, 1.0, 0.1707], ["Ga", 0.6667, 0.1667, 0.1707], ["Ga", 0.8333, 0.5, 0.1707], ["Ga", 0.0, 0.8333, 0.1707], ["Ga", 1.0, 0.3333, 0.1707], ["N", 0.0, 0.5, 0.1847], ["N", 0.1667, 0.8333, 0.1847], ["N", 0.0, 0.0, 0.1847], ["N", 0.1667, 0.3333, 0.1847], ["N", 0.3333, 0.6667, 0.1847], ["N", 0.3333, 0.1667, 0.1847], ["N", 0.5, 0.5, 0.1847], ["N", 0.6667, 0.8333, 0.1847], ["N", 0.5, 0.0, 0.1847], ["N", 0.6667, 0.3333, 0.1847], ["N", 0.8333, 0.6667, 0.1847], ["N", 0.8333, 0.1667, 0.1847], ["Ga", 0.0, 0.5, 0.2276], ["Ga", 0.1667, 0.8333, 0.2276], ["Ga", 0.0, 0.0, 0.2276], ["Ga", 0.1667, 0.3333, 0.2276], ["Ga", 0.3333, 0.6667, 0.2276], ["Ga", 0.3333, 0.1667, 0.2276], ["Ga", 0.5, 0.5, 0.2276], ["Ga", 0.6667, 0.8333, 0.2276], ["Ga", 0.5, 0.0, 0.2276], ["Ga", 0.6667, 0.3333, 0.2276], ["Ga", 0.8333, 0.6667, 0.2276], ["Ga", 0.8333, 0.1667, 0.2276], ["N", 0.1667, 0.6667, 0.2416], ["N", 0.3333, 1.0, 0.2416], ["N", 0.1667, 0.1667, 0.2416], ["N", 0.3333, 0.5, 0.2416], ["N", 0.5, 0.8333, 0.2416], ["N", 0.5, 0.3333, 0.2416], ["N", 0.6667, 0.6667, 0.2416], ["N", 0.8333, 1.0, 0.2416], ["N", 0.6667, 0.1667, 0.2416], ["N", 0.8333, 0.5, 0.2416], ["N", 0.0, 0.8333, 0.2416], ["N", 1.0, 0.3333, 0.2416], ["H", 0.3333, 1.0, 0.2639], ["H", 0.1667, 0.1667, 0.2639], ["H", 0.3333, 0.5, 0.2639], ["H", 0.5, 0.8333, 0.2639], ["H", 0.6667, 0.6667, 0.2639], ["H", 0.6667, 0.1667, 0.2639], ["H", 0.8333, 0.5, 0.2639], ["H", 0.0, 0.8333, 0.2639], ["H", 1.0, 0.3333, 0.2639], ["N", 0.8425, 0.8766, 0.7079], ["O", 0.018, 0.1002, 0.7932], ["O", 0.6679, 0.019, 0.9085], ["O", 0.4957, 0.1812, 0.9035], ["O", 0.8574, 0.1685, 0.961], ["O", 0.2431, 0.0369, 0.8077], ["Sc", 0.1729, 0.1702, 0.677], ["O", 0.0209, 0.6855, 0.9092], ["O", 0.1722, 0.329, 0.9579], ["O", 0.6652, 0.8541, 0.9593], ["Sc", 0.3556, 0.6803, 0.875], ["O", 0.4865, 0.6571, 0.9088], ["Sc", 0.805, 0.4826, 0.9361], ["O", 0.6535, 0.3152, 0.6531], ["O", 0.9754, 0.3214, 0.8631], ["Sc", 0.1853, 0.6736, 0.6891], ["Sc", 0.6976, 0.1887, 0.6785], ["O", 0.6675, 0.8522, 0.6544], ["Sc", 0.4954, 0.8354, 0.9371], ["Sc", 0.6581, 0.3458, 0.8735], ["Sc", 0.9969, 0.5076, 0.8755], ["O", 0.8157, 0.1395, 0.6535], ["O", 0.3551, 0.0023, 0.8614], ["O", 0.9416, 0.7762, 0.802], ["Ti", 0.2494, 0.4795, 0.8122], ["N", 0.2035, 0.5021, 0.7078], ["O", 0.6507, 0.4437, 0.7117], ["N", 0.1757, 0.8296, 0.658], ["O", 0.9372, 0.3819, 0.7494], ["Sc", 0.0015, 0.0595, 0.7395], ["O", 0.7228, 0.8542, 0.805], ["Ti", 0.495, 0.1661, 0.9438], ["N", 0.0141, 0.6788, 0.7051], ["O", 0.519, 0.8576, 0.8599], ["O", 0.181, 0.0032, 0.6974], ["O", 0.5275, 0.7083, 0.7031], ["Ti", 0.813, 0.1639, 0.8779], ["O", 0.0924, 0.9521, 0.7538], ["Sc", 0.3209, 0.4968, 0.9318], ["Sc", 0.8636, 0.4946, 0.7252], ["N", 0.1401, 0.8284, 0.9589], ["O", 0.1444, 0.1527, 0.8545], ["N", 0.83, 0.67, 0.9555], ["Sc", 0.6979, 0.6586, 0.7183], ["O", 0.3493, 0.6671, 0.6566], ["Ti", 0.3201, 0.48, 0.6768], ["O", 0.8231, 0.0248, 0.8577], ["N", 0.9908, 0.4958, 0.9577], ["O", 0.513, 0.889, 0.7501], ["Sc", 0.1489, 0.3226, 0.8761], ["Sc", 0.6826, 0.6727, 0.9034], ["O", 0.2925, 0.4986, 0.853], ["Sc", 0.5155, 0.3425, 0.6764], ["Ti", 0.6805, 0.9657, 0.8236], ["Ti", 0.0141, 0.34, 0.7144], ["O", 0.7647, 0.1287, 0.8056], ["O", 0.4917, 0.0053, 0.9598], ["Sc", 0.9842, 0.3333, 0.9362], ["O", 0.0201, 0.8307, 0.855], ["Sc", 0.5087, 0.3943, 0.8004], ["O", 0.3526, 0.8297, 0.9059], ["N", 0.6416, 0.3179, 0.9592], ["Sc", 0.1734, 0.8388, 0.8788], ["Ti", 0.5126, 0.8289, 0.6796], ["O", 0.7581, 0.7329, 0.8635], ["Sc", 0.4734, 0.106, 0.8163], ["Ti", 0.6739, 0.9067, 0.7364], ["Ti", 0.1671, 0.1528, 0.8134], ["Ti", 0.1201, 0.8791, 0.7844], ["Sc", 0.3307, 0.1678, 0.8768], ["N", 0.8795, 0.3572, 0.695], ["O", 0.486, 0.2819, 0.8458], ["O", 0.8435, 0.3544, 0.9055], ["Ti", 0.9896, 0.8115, 0.938], ["O", 0.362, 0.8529, 0.6992], ["O", 0.8588, 0.8632, 0.9117], ["N", 0.6887, 0.581, 0.8109], ["N", 0.6559, 0.1524, 0.8596], ["Ti", 0.8409, 0.9891, 0.6781], ["O", 0.6539, 0.7418, 0.7529], ["Sc", 0.8258, 0.0046, 0.9357], ["O", 0.9996, 0.9963, 0.9585], ["O", 0.6706, 0.9929, 0.6992], ["Ti", 0.3348, 0.995, 0.6813], ["O", 0.4588, 0.4219, 0.7576], ["O", 0.497, 0.9999, 0.6555], ["O", 0.8251, 0.0569, 0.7516], ["O", 0.1535, 0.0071, 0.9027], ["O", 0.4939, 0.4953, 0.6556], ["O", 0.111, 0.2779, 0.7487], ["O", 0.3386, 0.1624, 0.6544], ["O", 0.2902, 0.308, 0.9047], ["Ti", 0.3887, 0.796, 0.779], ["O", 0.4852, 0.162, 0.7019], ["Sc", 0.9515, 0.9495, 0.873], ["O", 0.165, 0.4901, 0.9076], ["Sc", 0.1674, 0.1516, 0.9343], ["N", 0.3381, 0.6056, 0.7819], ["O", 0.3356, 0.1696, 0.9593], ["O", 0.3406, 0.3435, 0.7014], ["O", 0.9865, 0.1663, 0.9084], ["N", 0.5264, 0.237, 0.7824], ["Sc", 0.9322, 0.2426, 0.7801], ["Sc", 0.1617, 0.673, 0.9394], ["Sc", 0.5005, 0.2825, 0.7403], ["O", 0.4868, 0.9251, 0.8084], ["O", 0.9961, 0.155, 0.7], ["O", 0.0702, 0.3885, 0.8077], ["O", 0.1755, 0.6718, 0.8614], ["N", 0.1883, 0.3462, 0.6548], ["N", 0.3362, 0.6599, 0.9577], ["Sc", 0.299, 0.4509, 0.7446], ["O", 0.8388, 0.5097, 0.8539], ["O", 0.9955, 0.0058, 0.6543], ["Ti", 0.7642, 0.7146, 0.7825], ["O", 0.8631, 0.7005, 0.6566], ["Ti", 0.5135, 0.9973, 0.88], ["Ti", 0.8396, 0.6671, 0.8381], ["Ti", 0.015, 0.8095, 0.681], ["O", 0.2963, 0.3373, 0.806], ["O", 0.6746, 0.4906, 0.9035], ["O", 0.2246, 0.7997, 0.7763], ["O", 0.8056, 0.6304, 0.751]]}, "definitions": "The barrier for holes is the channel's valence edge less the insulator's, and that for electrons is the insulator's conduction edge less the channel's. By our own rule, the glass's valence edge passes over one filled level for every 20 anions, which in oxides usually puts it 0.2 to 0.7 eV under the highest, and with nitrogen can put it further. Its conduction edge passes over up to as many empty levels that are spread over fewer than ten atoms.", "run_times": ["r²SCAN and HSE06 on the channel's crystal (4 atoms): 11 s on 16 vCPUs (Intel Xeon).", "melt, quench and vibrations of the glass with PET-MAD, 6 runs (107 atoms): 1,372 to 1,463 s each on 4 vCPUs (Intel Xeon).", "r²SCAN relaxation of the glass in the DFT code, 6 runs (107 atoms): 263 to 483 s each on 16 vCPUs (AMD EPYC, Intel Xeon).", "levels of the glass in the DFT code, once with HSE06 and twice with dielectric-dependent PBE0, 6 runs (107 atoms): 441 to 778 s each on 16 vCPUs (Intel Xeon).", "melt and quench of the insulator on the channel with PET-MAD, 10 runs (291 atoms): 574 to 1,604 s each on 16 vCPUs (AMD EPYC, Intel Xeon).", "r²SCAN relaxation of the stack in the DFT code, 10 runs (381 atoms): 339 to 1,363 s each on 16 vCPUs (Intel Xeon)."]}